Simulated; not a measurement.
{"formula": "La2Ni3PdAs4", "space_group": "P-4m2", "property": "relaxed structure and formation energy", "method": {"name": "r²SCAN", "program": "dft", "known_error": "On compounds other than oxides and halides in our tests, it missed measured formation enthalpies by 0.06 eV per atom and volumes by 1.6% on average. Its competing phases and elements may have used any of our builds. Put on one zero, their energies agreed within 0.13 meV per atom in nine of ten, but about one magnetic run in fifty ended in another state."}, "notes": ["A learned potential took the relaxation's first steps, and DFT finished it. No distortion of lower symmetry was looked for, except any that an order of spins or orbitals brings, so the crystal may be unstable against one.", "In our tests the cohesive energies of 22 transition metals missed by 0.4 eV per atom on average, and a compound carries its elements' errors in proportion.", "The states at the Fermi level are averaged over about 0.1 eV.", "A label such as Ni1 counts that element's sites, in the structure's order.", "Our list of phases has no other structure of this formula, so none was compared."], "structure": {"cell": {"a": 4.313, "c": 9.5}, "sites": [["La", "2g", 0, 0.5, 0.2524], ["Ni", "1a", 0, 0, 0], ["Ni", "2g", 0, 0.5, 0.6099], ["Pd", "1b", 0.5, 0.5, 0], ["As", "1c", 0.5, 0.5, 0.5], ["As", "1d", 0, 0, 0.5], ["As", "2g", 0, 0.5, 0.8623]], "relaxed_in": "r²SCAN", "before_relaxation": {"source": "a calculated one from the Alexandria database", "space_group": "P-4m2", "cell": {"a": 4.319, "c": 9.616}, "sites": [["La", "2g", 0, 0.5, 0.2523], ["Ni", "1a", 0, 0, 0], ["Ni", "2g", 0, 0.5, 0.612], ["Pd", "1b", 0.5, 0.5, 0], ["As", "1c", 0.5, 0.5, 0.5], ["As", "1d", 0, 0, 0.5], ["As", "2g", 0, 0.5, 0.8619]]}}, "values": {"formation_energy_eV_per_atom": -0.952, "energy_above_hull_meV_per_atom": 19, "cohesive_energy_eV_per_atom": 4.69, "band_gap_eV": 0.0, "states_at_fermi_level_per_eV_per_atom": 0.38, "unenhanced_sommerfeld_coefficient_mJ_per_K2_per_mol_of_atoms": 0.9, "density_g_per_cm3": 8.08, "volume_Å3_per_atom": 17.67, "magnetic_order": "none", "dimensions_of_bonding": 3, "is_polar": false, "nearest_neighbours_Å": {"Ni–As": 2.4, "Pd–As": 2.52, "La–As": 3.19}, "neighbours": {"La": "8 As (4 at 3.19 and 4 at 3.24 Å), 7 Ni (2 at 3.22, 4 at 3.32 and 1 at 3.40 Å) and 2 Pd at 3.22 Å [1 more As at 3.71 Å]", "Ni1": "4 As at 2.52 Å, 4 Pd at 3.05 Å and 4 La at 3.22 Å [NiAs₄ tetrahedron, angles 106 to 118°]", "Ni2": "5 As at 2.40 Å and 5 La (4 at 3.32 and 1 at 3.40 Å) [distorted NiAs₅ square pyramid]", "Pd": "4 As at 2.52 Å, 4 Ni at 3.05 Å and 4 La at 3.22 Å [PdAs₄ tetrahedron, angles 106 to 118°]", "As1 and As2": "4 Ni at 2.40 Å and 4 La at 3.19 Å", "As3": "3 Ni (1 at 2.40 and 2 at 2.52 Å), 2 Pd at 2.52 Å and 4 La at 3.24 Å"}, "shortest_distances_of_other_pairs_Å": {"Ni–Ni": 3.7}, "lowest_mixture_of_other_formulas": [{"formula": "LaNi2As2", "space_group": "Pnma", "share_of_atoms": 0.5, "formation_energy_eV_per_atom": -0.936, "structure_is_from": "our own calculations"}, {"formula": "LaNiPdAs2", "space_group": "P4/nmm", "share_of_atoms": 0.5, "formation_energy_eV_per_atom": -1.007, "structure_is_by_analogy": true}], "energy_above_that_mixture_meV_per_atom": 19}, "notes_on_the_results": {"notes": ["The hull is built from a list of measured and predicted phases of these elements, in the same method. Most of those were relaxed by a learned potential and then loosely by DFT, which in a few left the potential's cell as it was. Where a further search of such a phase's structure and magnetic order ended lower and lowers the hull, that result counts.", "Through its 8 As, La shares faces with 4 La and 5 Ni, edges with 4 La, 2 Ni and 2 Pd, and corners with 4 La, 8 Ni and 4 Pd. Through its 4 As, Ni1 shares edges with 4 La and 4 Pd, and corners with 8 La and 8 Ni (Ni–As–Ni 118 to 121°). Through its 5 As, Ni2 shares faces with 5 La, edges with 4 Ni, and corners with 4 La, 6 Ni (Ni–As–Ni 121 to 128°) and 2 Pd. Through its 4 As, Pd shares edges with 4 La and 4 Ni, and corners with 8 La, 4 Ni and 4 Pd (Pd–As–Pd 118°).", "The formation energy is relative to double hcp La, ferromagnetic fcc Ni, fcc Pd (ferromagnetic in r²SCAN, unlike the real metal; the moments lower that metal by about 10 meV per Pd atom) and black As (not its usual form).", "The relaxed crystal is itself among the listed phases, one from Alexandria.", "No lower state came from starting with parallel or opposed spins."]}, "run_times": {"relaxation_and_ground_state": ["The learned potential PET-OMat, first guess at the structure, which DFT may not use (10 atoms): 7 s on 4 vCPUs (AMD EPYC).", "r²SCAN single point, 10 runs: from 12 s (10 atoms, 192 k-points, light settings) to 51 s (20 atoms, 96 k-points, spin-polarised, light settings) on 4 vCPUs (Intel Xeon), summing to 3.6 min.", "r²SCAN single point, 3 runs (20 atoms, spin-polarised, light settings): from 15 s (100 k-points) to 41 s (128 k-points) on 16 vCPUs (AMD EPYC), summing to 79 s.", "r²SCAN relaxation (10 atoms, 216 k-points, 5 steps): 29 s on 4 vCPUs (Intel Xeon).", "r²SCAN relaxation (10 atoms, 486 k-points, 4 steps): 14 s on 16 vCPUs (AMD EPYC).", "r²SCAN single point with band energies (10 atoms, 256 k-points, bands at 126 k-points): 13 s on 16 vCPUs (AMD EPYC).", "Together these used 45 vCPU-minutes."]}}